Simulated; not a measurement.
{"formula": "Rb2PbHg2Te4", "space_group": "C2/m", "property": "effective masses", "method": {"name": "r²SCAN+rVV10 without spin–orbit coupling or phonons, as the bare bands' conductivity masses, averaged over each edge's carriers at 300 K", "program": "The DFT code and BoltzTraP2 26.3.1", "known_error": "In our tests against HSE06 with spin–orbit coupling, r²SCAN's mean masses were 8% off for the electrons of 12 semiconductors and 13% off for the holes of nine, which were mostly too light."}, "notes": ["A carrier's mass is the harmonic mean over directions.", "The distance to the next band is the least at one k-point, among the states within 0.1 eV of the edge.", "Spin–orbit coupling on its heavy atoms can change the masses markedly.", "Coordinates of k are in the reciprocal axes of the conventional cell.", "The remaining notes are on the crystal's structure and ground state.", "Without spin–orbit coupling, a narrow gap in r²SCAN+rVV10 of a compound of Sb, Te, Hg or Tl can be too wide as well as too narrow."], "values": {"electron_mass_mₑ": 0.37, "electron_masses_by_direction_mₑ": {"along b": 0.19, "at 2° from a": 0.46, "at 2° from the normal to the ab plane": 2.0}, "electron_density_of_states_mass_mₑ": 0.72, "effective_density_of_conduction_states_at_300_K_per_cm3": 1.5e+19, "conduction_bottom_at": "near k = (0.11, 0, −0.11)", "distance_to_the_next_conduction_band_eV": 0.36, "hole_mass_mₑ": 0.76, "hole_masses_by_direction_mₑ": {"along b": 0.39, "at 2° from c": 0.74, "at 2° from the normal to the bc plane": 17}, "hole_density_of_states_mass_mₑ": 2.5, "effective_density_of_valence_states_at_300_K_per_cm3": 9.8e+19, "valence_top_at": "near k = (0.14, 0.17, −0.5)", "distance_to_the_next_valence_band_eV": 0.41}, "structure": {"cell": {"a": 17.233, "b": 4.656, "c": 8.606, "beta": 109.53}, "sites": [["Rb", "4i", 0.1292, 0, 0.5657], ["Pb", "2a", 0, 0, 0], ["Hg", "4i", 0.3345, 0, 0.0156], ["Te", "4i", 0.2038, 0, 0.1928], ["Te", "4i", 0.4877, 0, 0.2563]], "relaxed_in": "r²SCAN+rVV10", "starting_structure": "a calculated one from the Alexandria database"}, "ground_state": {"method": "r²SCAN+rVV10", "program": "dft", "energy_above_hull_meV_per_atom": 6, "magnetic_order": "none"}, "run_times": {"this_property": ["r²SCAN+rVV10 single point with band energies, 6 runs (9 atoms, 80 k-points): from 11 s (bands at 50 k-points) to 46 s (bands at 320 k-points) on 16 vCPUs, summing to 2.6 min.", "r²SCAN+rVV10 single point with band energies (9 atoms, 80 k-points, bands at 2 k-points): 23 s on 4 vCPUs (Intel Xeon).", "BoltzTraP2, band interpolation and Boltzmann transport (9 atoms, 5 bands, 799 irreducible k-points): 24 s on 4 vCPUs (AMD EPYC).", "Together these used 44 vCPU-minutes."]}}